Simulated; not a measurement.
{"formula": "Zr3InC2", "space_group": "P6_3/mmc", "property": "Bader charges", "method": {"name": "r²SCAN, with Bader's analysis of the density", "program": "our DFT code", "known_error": "In our tests on over 100 crystals, our DFT code's and VASP's mean charges of an element differed by 0.01 e in the median, and by about 0.3 e at most, in perchlorates, where our DFT code's match a calculation with all the electrons."}, "notes": ["Sites are numbered by element in the order of the structure's list, and are given only where an element's atoms differ by 0.05 e or more.", "A Bader charge is not an oxidation state: in a salt it's usually smaller, and in an alloy it also counts how the atoms share the space.", "Our own script averages the atoms' charges, and gives any maximum of the density on a bond between two like atoms of a non-metal or metalloid to those atoms.", "Electrons between the atoms, as in an electride, count as an atom's unless the density has a maximum there."], "structure": {"cell": {"a": 3.363, "c": 20.384}, "sites": [["Zr", "2a", 0, 0, 0], ["Zr", "4f", "1/3", "2/3", 0.1262], ["In", "2b", 0, 0, 0.25], ["C", "4f", "1/3", "2/3", 0.5694]], "relaxed_in": "r²SCAN", "starting_structure": "a calculated one from the Alexandria database"}, "values": {"mean_charges_e": {"Zr": 1.74, "In": -0.95, "C": -2.14}, "charges_of_unlike_sites_e": {"Zr1": 1.91, "Zr2": 1.66}, "mean_basin_volumes_Å3": {"Zr": 13.5, "In": 29.4, "C": 14.9}}, "ground_state": {"method": "r²SCAN", "program": "our DFT code", "energy_above_hull_meV_per_atom": 0, "magnetic_order": "none"}, "run_times": {"this_property": ["Our DFT code, r²SCAN single point with Bader charges (12 atoms, 675 k-points): 21 s on 4 vCPUs (AMD EPYC)."]}}